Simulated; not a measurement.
{"formula": "CaPt5B2", "space_group": "Immm", "property": "electric field gradients and quadrupole couplings", "method": {"name": "r²SCAN", "program": "dft", "known_error": "These runs use's own PAW data, which differ from the ground state's."}, "notes": ["The gradients are for atoms at rest. Vzz is the tensor's principal value of largest size. A coupling is the size of eQVzz/h, for the isotope's tabulated quadrupole moment Q (Stone, IAEA, INDC(NDS)-0833, 2021). A site's number counts its element's sites in the structure's order.", "Spin–orbit coupling is left out, which can move the gradients at and beside Pt. In our tests it moved some heavy elements' by next to nothing, and Bi's in Bi₂Se₃ by over half."], "caution": "Some of these results are doubtful; see the notes after them.", "structure": {"cell": {"a": 3.987, "b": 6.42, "c": 9.145}, "sites": [["Ca", "2a", 0, 0, 0], ["Pt", "2d", 0.5, 0, 0.5], ["Pt", "8l", 0, 0.2128, 0.3453], ["B", "4j", 0.5, 0, 0.2623]], "relaxed_in": "r²SCAN", "starting_structure": "a calculated one from the Alexandria database"}, "values": {"sites": {"Ca": {"Vzz_1e21_V_per_m2": 1.91, "asymmetry": 0.19, "isotope": "43Ca", "quadrupole_coupling_size_MHz": 1.89, "highest_NQR_line_MHz": 0.403}, "Pt1": {"Vzz_1e21_V_per_m2": 15.0, "asymmetry": 0.08, "Vzz_axis": "along b"}, "Pt2": {"Vzz_1e21_V_per_m2": 15.4, "asymmetry": 0.6, "Vzz_axis": "at 63° to its shortest bond (to B)"}, "B": {"Vzz_1e21_V_per_m2": 1.44, "asymmetry": 0.27, "isotope": "11B", "quadrupole_coupling_size_MHz": 1.41, "highest_NQR_line_MHz": 0.715}}}, "ground_state": {"method": "r²SCAN", "program": "dft", "energy_above_hull_meV_per_atom": 102, "magnetic_order": "none"}, "notes_on_the_results": {"notes": ["By Löwdin's projections in the DFT code, Pt1's d orbitals hold 8.87 electrons, and dxy + dx²−y² − (dxz + dyz)/2 − dz² is −0.18, with z along the axis of Vzz; Pt2's d orbitals hold 8.91 electrons, and dxy + dx²−y² − (dxz + dyz)/2 − dz² is −0.12, with z along the axis of Vzz. These counts move charge from anions to cations, so they compare only between sites with like neighbours, and to about 0.03 electron. A positive imbalance makes Vzz more positive, but uneven p orbitals, which aren't counted, often outweigh it.", "The gradient at Pt1 and Pt2 is what is left of large parts that cancel.", "At Ca and B, a coarser mesh of k-points may change the gradient by up to a quarter, or by 0.04 × 10²¹ V/m² where it is small.", "We haven't compared a gradient at Pt1 and Pt2 with measurement, so the known error doesn't cover it."]}, "run_times": {"this_property": ["r²SCAN single point with electric field gradients (8 atoms, 3,600 k-points): 86 s on 4 vCPUs (Intel Xeon).", "r²SCAN single point with electric field gradients on a coarser k-mesh as a check (8 atoms, 1,728 k-points): 81 s on 4 vCPUs (Intel Xeon).", "r²SCAN single point (8 atoms, 864 k-points): 26 s on 4 vCPUs (AMD EPYC).", "Together these used 13 vCPU-minutes."]}}